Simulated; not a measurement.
{"subject": "Diffusion of Cu as an interstitial, at charge +1, along the Σ3 (111)[1-10] symmetric tilt boundary of Si (diamond)", "series": ["Interstitials diffusing along the Σ3 (111)[1-10] symmetric tilt boundary of Si (diamond), in which the moving element or its charge changes", "Diffusion of Cu as an interstitial, at charge +1, along grain boundaries of Si (diamond), in which the boundary changes"], "method": "Plane-wave PAW r²SCAN, at a cutoff of 450 eV, with no spin–orbit coupling, zero-point energy, tunnelling or entropy. The periodic cell has 180 sites and one defect, 11.5 Å from its images. Its size is fixed, as are the atoms at its second boundary, 15.7 Å away. The perfect crystal's cell has 216 sites, and meshes that are about as dense. A learned potential proposed the defect's forms and the hops between them, some of several atoms at once, within about 4.5 Å of the boundary. An optimiser of ours then relaxed on r²SCAN's forces the forms that might be lowest, and the forms and saddles of the lowest routes, aiming at 0.03 eV/Å, on 4 k-points and with a Gaussian smearing of 0.01 eV. Those runs had no spin. Hops in which atoms pass from site to site in a ring round the cell were left out. Each relaxed hop was traced from end to end, in steps that move no atom by more than about 0.7 Å, so a short one may have no points but its ends and its top. No frequencies were calculated. Each energy is a single point on 4 k-points, with a search for lower electronic states, extrapolated from a smearing of 0.01 eV. In the hybrids that search is the program's lighter one. The other methods are such single points on r²SCAN's deciding structures, on 4 k-points, scaled to their own volume of Si: HSE06 (360 eV, lengths × 0.999), DD-PBE0 (360 eV, lengths × 1.0024) and PBEsol (360 eV, lengths × 0.9978). Lengths, charges and moments are r²SCAN's. DD-PBE0 is a dielectric-dependent hybrid, whose share of exact exchange, 0.085, is one over r²SCAN's electronic permittivity of the host. The cell's charge is fixed, on a uniform background, with no correction for its images. Levels are means over the k-points, counted from the perfect crystal's valence edge. One with little share near the defect is the host's. The cell's charge bends the bands, and so shifts them by tenths of an eV or more. A route is a chain of hops that carries Cu on without end, at least partly along the named direction, and its migration barrier is its highest point over that defect's lowest form. Each migration barrier counts from the lowest state in its own cell, so where the boundary binds the mover it can have a higher one than the crystal and still carry more.", "known_errors": "In random cases with a gap, a second search, twice as hard and on another potential, changed the easiest direction's value by 0.14 eV on average (10% of the mean value), and by over 0.1 eV in 2 of 12, and the other direction's by 0.05 eV on average (3% of the mean value), and by over 0.1 eV in 1 of 10. In tests, mostly of metals' grain boundaries, a new search in a cell of about twice the area changed the easiest direction's value by 0.15 eV on average (8% of the mean value), and by over 0.1 eV in 7 of 12, and the other direction's by 0.13 eV on average (6% of the mean value), and by over 0.1 eV in 3 of 11. One ordered boundary or interface at 0 K isn't a real one, which is more disordered and has many routes.", "lab_check": "Too few measurements could be compared to pass or fail our migration barriers in semiconductors. The mean error of r²SCAN was 1.39 eV for 5 activation energies of guests in polycrystalline Si, two of them of one guest (51% of their size, with 4 of ours too low). A dopant's measured one includes the cost of forming the defect that carries it, which a migration barrier doesn't. Counted instead from the dopant on its site, as we did only afterwards, As's two values are 30 and 33% too low.", "clean_boundary": {"method": "r²SCAN", "crystal": "diamond", "sigma": 3, "disorientation_deg": 60.0, "energy_J_m2": 0.018, "excess_volume_A": 0.02, "roomiest_hole_radius_A": 2.52, "roomiest_hole_radius_in_the_bulk_A": 2.36, "repeat_in_coincidence_cells": 1, "found_by": "A search of 1,403 trials on interatomic potentials, ranked by the learned PET-MAD, varied the grains' slide, the boundary's number of atoms and its repeat, at the crystal's composition. r²SCAN relaxed the lowest candidates, and this is the lowest of those that ended soundly, or the simplest that ties with it."}, "gap_of_the_perfect_crystal_eV": {"r²SCAN": 0.77, "HSE06": 1.14, "DD-PBE0": 0.99, "PBEsol": 0.47}, "in_the_perfect_crystal": [{"defect": "Cu as an interstitial", "searched": {"PET-MAD": {"starts": 59, "forms": 4, "paths": 26}, "r²SCAN": {"forms": 2, "paths": 1}}, "forms": [{"form": "A", "Cu": {"neighbours_A": {"Si": [2.43, 2.43, 2.43, 2.43, 2.74, 2.74, 2.74, 2.74, 2.74, 2.74]}, "next_atom_beyond_those_A": 4.52, "Voronoi_volume_A3": 15.2, "Bader_charge_e": 0.21}, "levels": {"r²SCAN": {"highest_filled": {"eV": -0.16, "share_near_the_defect": 0.04}, "lowest_empty": {"eV": 0.75, "share_near_the_defect": 0.26}}, "HSE06": {"highest_filled": {"eV": -0.16, "share_near_the_defect": 0.04}, "lowest_empty": {"eV": 1.17, "share_near_the_defect": 0.23}}}, "over_the_lowest_form_eV": {"r²SCAN": 0.0}}], "main_hops": [{"hop": 1, "between_forms": ["A", "A"], "atoms_that_move_A": [["Cu", 2.36]], "Cu_at_the_top": {"neighbours_A": {"Si": [2.35, 2.35, 2.35, 2.36, 2.36, 2.36]}, "next_atom_beyond_those_A": 3.51, "Voronoi_volume_A3": 15.9, "Bader_charge_e": -0.02}, "levels": {"r²SCAN": {"highest_filled": {"eV": -0.15, "share_near_the_defect": 0.07}, "lowest_empty": {"eV": 0.88, "share_near_the_defect": 0.19}}, "HSE06": {"highest_filled": {"eV": -0.15, "share_near_the_defect": 0.07}, "lowest_empty": {"eV": 1.25, "share_near_the_defect": 0.18}}}, "top_over_its_two_ends_eV": {"r²SCAN": [0.07, 0.07]}, "top_over_the_lowest_form_eV": {"r²SCAN": 0.07}}], "lowest_route_in_any_direction": {"hops_in_a_repeat": 2, "repeat_A": 3.85, "highest_hop": 1, "migration_barrier_eV": {"r²SCAN": 0.07, "HSE06": 0.15, "DD-PBE0": 0.12, "PBEsol": 0.13}}}], "at_the_boundary": [{"defect": "Cu as an interstitial", "searched": {"PET-MAD": {"starts": 81, "forms": 10, "paths": 135}, "r²SCAN": {"forms": 4, "paths": 1, "further_tops_looked_at": 6}}, "forms": [{"form": "A", "Cu": {"height_A": 0.0, "neighbours_A": {"Si": [2.24, 2.24, 2.53, 2.53, 2.53, 2.53, 2.53, 2.53]}, "next_atom_beyond_those_A": 4.33, "Voronoi_volume_A3": 15.2, "Bader_charge_e": -0.03}, "levels": {"r²SCAN": {"highest_filled": {"eV": -0.17, "share_near_the_defect": 0.01}, "lowest_empty": {"eV": 0.88, "share_near_the_defect": 0.16}}, "HSE06": {"highest_filled": {"eV": -0.16, "share_near_the_defect": 0.01}, "lowest_empty": {"eV": 1.24, "share_near_the_defect": 0.15}}}, "over_the_lowest_form_eV": {"r²SCAN": 0.0}}, {"form": "B", "Cu": {"height_A": 2.8, "neighbours_A": {"Si": [2.4, 2.43, 2.43, 2.43, 2.71, 2.71, 2.72, 2.77, 2.77, 2.77]}, "next_atom_beyond_those_A": 4.5, "Voronoi_volume_A3": 15.2, "Bader_charge_e": 0.2}, "levels": {"r²SCAN": {"highest_filled": {"eV": -0.18, "share_near_the_defect": 0.01}, "lowest_empty": {"eV": 0.69, "share_near_the_defect": 0.34}}, "HSE06": {"highest_filled": {"eV": -0.17, "share_near_the_defect": 0.01}, "lowest_empty": {"eV": 1.09, "share_near_the_defect": 0.31}}}, "over_the_lowest_form_eV": {"r²SCAN": 0.01}}, {"form": "C", "Cu": {"height_A": 3.55, "neighbours_A": {"Si": [2.42, 2.42, 2.42, 2.43, 2.74, 2.74, 2.74, 2.74, 2.74, 2.75]}, "next_atom_beyond_those_A": 4.52, "Voronoi_volume_A3": 15.2, "Bader_charge_e": 0.2}, "levels": {"r²SCAN": {"highest_filled": {"eV": -0.18, "share_near_the_defect": 0.01}, "lowest_empty": {"eV": 0.67, "share_near_the_defect": 0.33}}}, "over_the_lowest_form_eV": {"r²SCAN": 0.02}}, {"form": "D", "Cu": {"height_A": 1.42, "neighbours_A": {"Si": [2.33, 2.33, 2.33, 2.37, 2.37, 2.37]}, "next_atom_beyond_those_A": 3.46, "Voronoi_volume_A3": 16.2, "Bader_charge_e": -0.02}, "levels": {"r²SCAN": {"highest_filled": {"eV": -0.18, "share_near_the_defect": 0.01}, "lowest_empty": {"eV": 0.7, "share_near_the_defect": 0.25}}}, "over_the_lowest_form_eV": {"r²SCAN": 0.04}}], "main_hops": [{"hop": 1, "between_forms": ["C", "B"], "atoms_that_move_A": [["Cu", 2.34]], "Cu_at_the_top": {"height_A": 3.18, "neighbours_A": {"Si": [2.34, 2.34, 2.35, 2.36, 2.37, 2.37]}, "next_atom_beyond_those_A": 3.4, "Voronoi_volume_A3": 15.8, "Bader_charge_e": -0.02}, "levels": {"r²SCAN": {"highest_filled": {"eV": -0.18, "share_near_the_defect": 0.02}, "lowest_empty": {"eV": 0.76, "share_near_the_defect": 0.34}}, "HSE06": {"highest_filled": {"eV": -0.17, "share_near_the_defect": 0.02}, "lowest_empty": {"eV": 1.13, "share_near_the_defect": 0.34}}}, "top_over_its_two_ends_eV": {"r²SCAN": [0.05, 0.06]}, "top_over_the_lowest_form_eV": {"r²SCAN": 0.07}}], "lowest_route_along_[1-10]": {"hops_in_a_repeat": 2, "repeat_A": {"[1-10]": 1.92, "[11-2]": 3.33}, "highest_hop": 1, "migration_barrier_eV": {"r²SCAN": 0.07, "HSE06": 0.14, "DD-PBE0": 0.11, "PBEsol": 0.12}}, "lowest_route_along_[11-2]": {"hops_in_a_repeat": 2, "repeat_A": {"[1-10]": 1.92, "[11-2]": 3.33}, "highest_hop": 1, "migration_barrier_eV": {"r²SCAN": 0.07, "HSE06": 0.14, "DD-PBE0": 0.11, "PBEsol": 0.12}}}], "result": {"in the perfect crystal": {"migration_barrier_eV": {"r²SCAN": 0.07, "HSE06": 0.15, "DD-PBE0": 0.12, "PBEsol": 0.13}}, "along [1-10]": {"migration_barrier_eV": {"r²SCAN": 0.07, "HSE06": 0.14, "DD-PBE0": 0.11, "PBEsol": 0.12}}, "along [11-2]": {"migration_barrier_eV": {"r²SCAN": 0.07, "HSE06": 0.14, "DD-PBE0": 0.11, "PBEsol": 0.12}}, "easiest_direction_less_the_perfect_crystal_eV": {"r²SCAN": 0.0, "HSE06": -0.01, "DD-PBE0": -0.01, "PBEsol": -0.01}, "agreement": "In r²SCAN, HSE06, DD-PBE0 and PBEsol the difference is within 0.05 eV of zero. A charged cell gives no segregation energy, so this doesn't say whether the boundary carries more or less than the crystal. A barrier can be higher only because the defect is bound.", "log10_rates": {"about": "The common logarithm of (kT/h) exp(−E/kT), per second, with that migration barrier as E. The prefactor is assumed, and entropies and correlation are left out, so it may be off by a few powers of ten. It's for a defect that is already there.", "at_400_C": {"easiest direction": {"r²SCAN": 12.6, "HSE06": 12.1, "DD-PBE0": 12.3, "PBEsol": 12.2, "spread": 0.5}, "perfect crystal": {"r²SCAN": 12.6, "HSE06": 12.0, "DD-PBE0": 12.2, "PBEsol": 12.2, "spread": 0.6}}, "at_1000_C": {"easiest direction": {"r²SCAN": 13.1, "HSE06": 12.9, "DD-PBE0": 13.0, "PBEsol": 12.9, "spread": 0.2}, "perfect crystal": {"r²SCAN": 13.1, "HSE06": 12.8, "DD-PBE0": 12.9, "PBEsol": 12.9, "spread": 0.3}}}}, "structures": {"of": "Cu as an interstitial, at the boundary, relaxed in r²SCAN", "cell_A": [[11.549, 0.0, 0.0], [5.7745, 10.0017, 0.0], [0.0, 0.0, 31.4711]], "boundary_at_z_A": 15.74, "symbols": "Si Si Si Si Si Si Si Si Si Si Si Si Si Si Si Si Si Si Si Si Si Si Si Si Si Si Si Si Si Si Si Si Si Si Si Si Si Si Si Si Si Si Si Si Si Si Si Si Si Si Si Si Si Si Si Si Si Si Si Si Si Si Si Si Si Si Si Si Si Si Si Si Si Si Si Si Si Si Si Si Si Si Si Si Si Si Si Si Si Si Si Si Si Si Si Si Si Si Si Si Si Si Si Si Si Si Si Si Si Si Si Si Si Si Si Si Si Si Si Si Si Si Si Si Si Si Si Si Si Si Si Si Si Si Si Si Si Si Si Si Si Si Si Si Si Si Si Si Si Si Si Si Si Si Si Si Si Si Si Si Si Si Si Si Si Si Si Si Si Si Si Si Si Si Si Si Si Si Si Si Cu", "lowest_form_A": [[3.85, 1.11, 1.19], [1.92, 0.0, 1.98], [1.92, 0.0, 29.49], [3.85, 1.11, 30.28], [5.77, 4.44, 1.19], [3.85, 3.33, 1.98], [3.85, 3.33, 29.49], [5.77, 4.44, 30.28], [7.7, 7.78, 1.19], [5.77, 6.67, 1.98], [5.77, 6.67, 29.49], [7.7, 7.78, 30.28], [7.7, 1.11, 1.19], [5.77, 0.0, 1.98], [5.77, 0.0, 29.49], [7.7, 1.11, 30.28], [9.62, 4.44, 1.19], [7.7, 3.33, 1.98], [7.7, 3.33, 29.49], [9.62, 4.44, 30.28], [11.55, 7.78, 1.19], [9.62, 6.67, 1.98], [9.62, 6.67, 29.49], [11.55, 7.78, 30.28], [11.55, 1.11, 1.19], [9.62, 0.0, 1.98], [9.62, 0.0, 29.49], [11.55, 1.11, 30.28], [13.47, 4.44, 1.19], [11.55, 3.33, 1.98], [11.55, 3.33, 29.49], [13.47, 4.44, 30.28], [15.4, 7.78, 1.19], [13.47, 6.67, 1.98], [13.47, 6.67, 29.49], [15.4, 7.78, 30.28], [1.92, 0.0, 4.33], [1.92, 2.22, 5.1], [1.92, 2.23, 7.46], [3.84, 1.12, 8.22], [3.82, 1.13, 10.57], [1.92, -0.0, 11.4], [1.92, 0.01, 13.76], [1.92, 2.23, 14.55], [1.92, 2.23, 16.92], [1.92, 0.01, 17.72], [1.92, -0.0, 20.07], [3.82, 1.13, 20.9], [3.84, 1.12, 23.25], [1.92, 2.23, 24.02], [1.92, 2.22, 26.37], [1.92, 0.0, 27.14], [3.85, 3.34, 4.33], [3.85, 5.56, 5.11], [3.85, 5.56, 7.47], [5.77, 4.45, 8.25], [5.77, 4.45, 10.61], [3.85, 3.34, 11.4], [3.84, 3.33, 13.76], [3.85, 5.56, 14.55], [3.85, 5.56, 16.92], [3.84, 3.33, 17.72], [3.85, 3.34, 20.07], [5.77, 4.45, 20.86], [5.77, 4.45, 23.22], [3.85, 5.56, 24.0], [3.85, 5.56, 26.36], [3.85, 3.34, 27.14], [5.77, 6.67, 4.33], [5.77, 8.89, 5.11], [5.77, 8.89, 7.47], [7.7, 7.78, 8.25], [7.7, 7.78, 10.61], [5.77, 6.67, 11.4], [5.77, 6.67, 13.75], [5.77, 8.89, 14.55], [5.78, 8.89, 16.92], [5.77, 6.67, 17.72], [5.77, 6.67, 20.07], [7.7, 7.78, 20.86], [7.7, 7.78, 23.22], [5.77, 8.89, 24.0], [5.77, 8.89, 26.36], [5.77, 6.67, 27.14], [5.77, 0.0, 4.33], [5.77, 2.22, 5.11], [5.77, 2.23, 7.46], [7.71, 1.12, 8.22], [7.73, 1.13, 10.57], [5.78, 0.0, 11.2], [5.77, 0.0, 13.5], [5.77, 2.21, 14.5], [5.77, 2.21, 16.97], [5.77, 0.0, 17.97], [5.77, 0.0, 20.27], [7.73, 1.13, 20.9], [7.71, 1.12, 23.25], [5.77, 2.23, 24.01], [5.77, 2.22, 26.36], [5.77, 0.0, 27.14], [7.7, 3.34, 4.33], [7.7, 5.56, 5.11], [7.7, 5.56, 7.47], [9.62, 4.45, 8.25], [9.62, 4.44, 10.61], [7.7, 3.34, 11.4], [7.71, 3.33, 13.76], [7.7, 5.56, 14.55], [7.7, 5.56, 16.92], [7.71, 3.33, 17.72], [7.7, 3.34, 20.07], [9.62, 4.44, 20.86], [9.62, 4.45, 23.22], [7.7, 5.56, 24.0], [7.7, 5.56, 26.36], [7.7, 3.34, 27.14], [9.62, 6.67, 4.33], [9.62, 8.89, 5.11], [9.62, 8.89, 7.46], [11.55, 7.77, 8.22], [11.55, 7.74, 10.57], [9.62, 6.67, 11.4], [9.63, 6.66, 13.76], [9.64, 8.9, 14.5], [9.64, 8.9, 16.97], [9.63, 6.66, 17.72], [9.62, 6.67, 20.07], [11.55, 7.74, 20.9], [11.55, 7.77, 23.25], [9.62, 8.89, 24.01], [9.62, 8.89, 26.36], [9.62, 6.67, 27.14], [9.62, 0.0, 4.33], [9.63, 2.22, 5.1], [9.63, 2.23, 7.46], [11.55, 1.11, 8.25], [11.55, 1.11, 10.61], [9.62, -0.0, 11.4], [9.63, 0.01, 13.76], [9.63, 2.23, 14.55], [9.63, 2.23, 16.92], [9.63, 0.01, 17.72], [9.62, -0.0, 20.07], [11.55, 1.11, 20.86], [11.55, 1.11, 23.22], [9.63, 2.23, 24.02], [9.63, 2.22, 26.37], [9.62, 0.0, 27.14], [11.55, 3.33, 4.32], [11.55, 5.55, 5.1], [11.55, 5.55, 7.46], [13.48, 4.45, 8.25], [13.47, 4.44, 10.61], [11.55, 3.33, 11.4], [11.55, 3.33, 13.75], [11.55, 5.55, 14.55], [11.55, 5.55, 16.92], [11.55, 3.34, 17.72], [11.55, 3.33, 20.08], [13.47, 4.44, 20.86], [13.48, 4.45, 23.22], [11.55, 5.55, 24.02], [11.55, 5.55, 26.37], [11.55, 3.33, 27.15], [13.47, 6.67, 4.33], [13.48, 8.89, 5.11], [13.48, 8.89, 7.46], [15.4, 7.78, 8.25], [15.4, 7.78, 10.61], [13.48, 6.67, 11.4], [13.47, 6.66, 13.76], [13.46, 8.9, 14.5], [13.46, 8.9, 16.97], [13.47, 6.66, 17.72], [13.48, 6.67, 20.07], [15.4, 7.78, 20.86], [15.4, 7.78, 23.22], [13.48, 8.89, 24.01], [13.48, 8.89, 26.36], [13.47, 6.67, 27.14], [11.55, 10.0, 15.74]], "top_of_the_easiest_route_A": [[3.85, 1.11, 1.19], [1.92, 0.0, 1.98], [1.92, 0.0, 29.49], [3.85, 1.11, 30.28], [5.77, 4.44, 1.19], [3.85, 3.33, 1.98], [3.85, 3.33, 29.49], [5.77, 4.44, 30.28], [7.7, 7.78, 1.19], [5.77, 6.67, 1.98], [5.77, 6.67, 29.49], [7.7, 7.78, 30.28], [7.7, 1.11, 1.19], [5.77, 0.0, 1.98], [5.77, 0.0, 29.49], [7.7, 1.11, 30.28], [9.62, 4.44, 1.19], [7.7, 3.33, 1.98], [7.7, 3.33, 29.49], [9.62, 4.44, 30.28], [11.55, 7.78, 1.19], [9.62, 6.67, 1.98], [9.62, 6.67, 29.49], [11.55, 7.78, 30.28], [11.55, 1.11, 1.19], [9.62, 0.0, 1.98], [9.62, 0.0, 29.49], [11.55, 1.11, 30.28], [13.47, 4.44, 1.19], [11.55, 3.33, 1.98], [11.55, 3.33, 29.49], [13.47, 4.44, 30.28], [15.4, 7.78, 1.19], [13.47, 6.67, 1.98], [13.47, 6.67, 29.49], [15.4, 7.78, 30.28], [1.92, 0.0, 4.33], [1.92, 2.22, 5.11], [1.92, 2.22, 7.47], [3.85, 1.12, 8.26], [3.85, 1.15, 10.62], [1.93, 0.04, 11.42], [1.93, -0.0, 13.77], [1.92, 2.21, 14.57], [1.92, 2.23, 16.94], [1.93, 0.01, 17.73], [1.93, 0.0, 20.09], [3.85, 1.12, 20.87], [3.85, 1.12, 23.22], [1.92, 2.22, 24.0], [1.92, 2.22, 26.36], [1.92, 0.0, 27.14], [3.85, 3.33, 4.33], [3.85, 5.55, 5.1], [3.85, 5.53, 7.46], [5.78, 4.44, 8.25], [5.79, 4.44, 10.6], [3.85, 3.37, 11.42], [3.85, 3.32, 13.78], [3.85, 5.51, 14.65], [3.85, 5.58, 17.01], [3.85, 3.34, 17.73], [3.85, 3.34, 20.09], [5.78, 4.45, 20.87], [5.78, 4.45, 23.22], [3.85, 5.56, 24.0], [3.85, 5.56, 26.36], [3.85, 3.34, 27.14], [5.78, 6.67, 4.33], [5.77, 8.89, 5.11], [5.78, 8.89, 7.46], [7.7, 7.78, 8.25], [7.75, 7.84, 10.6], [5.86, 6.68, 11.36], [5.85, 6.66, 13.81], [5.79, 8.9, 14.57], [5.78, 8.9, 16.95], [5.79, 6.68, 17.74], [5.78, 6.67, 20.09], [7.7, 7.78, 20.87], [7.7, 7.78, 23.23], [5.77, 8.89, 24.0], [5.77, 8.89, 26.36], [5.77, 6.67, 27.14], [5.78, 0.0, 4.33], [5.78, 2.22, 5.11], [5.78, 2.22, 7.47], [7.7, 1.11, 8.26], [7.7, 1.12, 10.61], [5.77, 0.04, 11.42], [5.77, -0.0, 13.77], [5.78, 2.21, 14.57], [5.77, 2.23, 16.94], [5.77, 0.01, 17.73], [5.77, 0.0, 20.09], [7.7, 1.11, 20.87], [7.7, 1.11, 23.22], [5.78, 2.22, 24.0], [5.78, 2.22, 26.36], [5.77, 0.0, 27.14], [7.7, 3.34, 4.33], [7.7, 5.56, 5.11], [7.7, 5.56, 7.47], [9.62, 4.44, 8.26], [9.62, 4.45, 10.61], [7.71, 3.34, 11.4], [7.7, 3.3, 13.76], [7.74, 5.5, 14.57], [7.7, 5.55, 16.95], [7.7, 3.33, 17.73], [7.7, 3.33, 20.09], [9.62, 4.45, 20.87], [9.62, 4.45, 23.22], [7.7, 5.56, 24.0], [7.7, 5.56, 26.36], [7.7, 3.34, 27.14], [9.62, 6.67, 4.33], [9.62, 8.9, 5.11], [9.62, 8.9, 7.47], [11.54, 7.78, 8.25], [11.5, 7.84, 10.6], [9.62, 6.67, 11.41], [9.62, 6.67, 13.76], [9.62, 8.88, 14.57], [9.62, 8.89, 16.94], [9.62, 6.67, 17.73], [9.62, 6.67, 20.09], [11.54, 7.78, 20.87], [11.55, 7.78, 23.23], [9.62, 8.9, 24.01], [9.62, 8.89, 26.36], [9.62, 6.67, 27.14], [9.62, 0.0, 4.33], [9.62, 2.22, 5.11], [9.62, 2.22, 7.47], [11.54, 1.11, 8.26], [11.55, 1.12, 10.61], [9.62, 0.02, 11.4], [9.62, -0.03, 13.76], [9.62, 2.19, 14.56], [9.62, 2.22, 16.94], [9.62, 0.0, 17.73], [9.62, 0.0, 20.09], [11.55, 1.11, 20.87], [11.55, 1.11, 23.22], [9.62, 2.22, 24.0], [9.62, 2.22, 26.36], [9.62, 0.0, 27.14], [11.55, 3.34, 4.33], [11.55, 5.56, 5.11], [11.54, 5.56, 7.47], [13.47, 4.44, 8.25], [13.46, 4.44, 10.6], [11.54, 3.34, 11.4], [11.54, 3.3, 13.76], [11.51, 5.5, 14.57], [11.54, 5.55, 16.95], [11.55, 3.33, 17.73], [11.55, 3.33, 20.09], [13.47, 4.45, 20.87], [13.47, 4.45, 23.22], [11.55, 5.56, 24.0], [11.55, 5.56, 26.36], [11.55, 3.34, 27.14], [13.47, 6.67, 4.33], [13.47, 8.89, 5.11], [13.47, 8.89, 7.46], [15.4, 7.76, 8.2], [15.4, 7.82, 10.54], [13.38, 6.67, 11.36], [13.4, 6.66, 13.81], [13.46, 8.89, 14.57], [13.47, 8.9, 16.95], [13.46, 6.68, 17.74], [13.47, 6.67, 20.09], [15.4, 7.78, 20.87], [15.4, 7.78, 23.22], [13.47, 8.89, 24.0], [13.47, 8.89, 26.36], [13.47, 6.67, 27.14], [3.85, 6.57, 12.55]]}, "run_times": ["search for forms and paths on the learned potential PET-MAD (181 atoms): 2,661 s on 16 vCPUs (AMD EPYC 9755).", "r²SCAN relaxations of forms, paths and saddles in the DFT code, 20 runs (181 atoms): 17 to 62 s each on one H100.", "search for forms and paths on the learned potential PET-MAD, 7 runs (181 to 217 atoms): 2 to 2,367 s each on 8 vCPUs (AMD EPYC 9755).", "r²SCAN single point, with a search for lower electronic states, in the DFT code, 7 runs (181 to 217 atoms): 19 to 20 s each on one H100.", "HSE06 stresses of the perfect crystal, for its lattice, in the DFT code (2 atoms): 7 s on 16 vCPUs (AMD EPYC).", "HSE06 single point, with a search for lower electronic states, in the DFT code, 6 runs (180 to 217 atoms): 25 to 33 s each on one H100.", "r²SCAN electronic permittivity of the perfect crystal (2 atoms): 3 s on 16 vCPUs (AMD EPYC).", "DD-PBE0 stresses of the perfect crystal, for its lattice, in the DFT code (2 atoms): 12 s on 16 vCPUs (AMD EPYC).", "DD-PBE0 single point, with a search for lower electronic states, in the DFT code, 7 runs (180 to 217 atoms): 27 to 34 s each on one H100.", "PBEsol stresses of the perfect crystal, for its lattice, in the DFT code (2 atoms): 3 s on 16 vCPUs (AMD EPYC).", "PBEsol single point, with a search for lower electronic states, in the DFT code, 4 runs (180 to 181 atoms): 339 to 501 s each on 8 vCPUs (AMD EPYC 9755).", "r²SCAN single point, with a search for lower electronic states, in the DFT code (180 atoms): 407 s on 16 vCPUs (AMD EPYC 9755).", "r²SCAN band edges of the perfect crystal (2 atoms): 3 s on 16 vCPUs (AMD EPYC).", "HSE06 band edges of the perfect crystal (2 atoms): 5 s on 16 vCPUs (AMD EPYC).", "DD-PBE0 band edges of the perfect crystal (2 atoms): 5 s on 16 vCPUs (AMD EPYC).", "PBEsol band edges of the perfect crystal (2 atoms): 4 s on 16 vCPUs (AMD EPYC).", "r²SCAN relaxations of forms, paths and saddles in the DFT code, 13 runs (217 atoms): 212 to 2,163 s each on 8 vCPUs (AMD EPYC 9755).", "PBEsol single point, with a search for lower electronic states, in the DFT code, 3 runs (216 to 217 atoms): 13 to 20 s each on one H100.", "r²SCAN single point, with a search for lower electronic states, in the DFT code (216 atoms): 18 s on one H200.", "HSE06 single point, with a search for lower electronic states, in the DFT code (216 atoms): 28 s on one H200."]}